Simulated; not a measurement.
{"formula": "CaSnO2S", "space_group": "P4mm", "property": "surface energy and band edges", "of": {"face": "(1 0 1)", "terminations": ["O, with Sn at 0.41 Å beneath it as cut", "S, with O at 0.11 Å beneath it as cut"]}, "method": {"name": "r²SCAN on a slab", "program": "dft"}, "notes": ["The cut breaks 7.5 Ca–S (3.00 Å), 3.7 Ca–O (2.38 Å) and 3.7 Sn–O (2.06 Å) bonds per nm², for the two new faces together.", "The slab's two sides differ, so its energy and stress are their means, and any pair of numbers is in the order of the terminations.", "The slab is bare and stoichiometric. A learned potential (PET-OMat) chose its cut.", "The values leave out spin–orbit coupling.", "The remaining notes are on the crystal's structure and ground state.", "The gap in r²SCAN is typically 20 to 30% too narrow, by our tests."], "caution": "Some of these results are doubtful; see the notes after them.", "structure": {"cell": {"a": 3.842, "c": 5.791}, "sites": [["Ca", "1a", 0, 0, 0], ["Sn", "1b", 0.5, 0.5, 0.3708], ["O", "2c", 0.5, 0, 0.2438], ["S", "1b", 0.5, 0.5, 0.7784]], "relaxed_in": "r²SCAN", "starting_structure": "a calculated one from the Open Quantum Materials Database", "slab": {"atoms": 70, "thickness_A": 22.4, "surface_cell": {"a": 6.95, "b": 7.68, "gamma": 90.0}}}, "values": {"mean_surface_energy_J_per_m2": null, "ionisation_energy_eV": null, "electron_affinity_eV": null}, "ground_state": {"method": "r²SCAN", "program": "dft", "energy_above_hull_meV_per_atom": 22, "magnetic_order": "none"}, "notes_on_the_results": {"notes": ["Those differ slightly, which adds to the error of any difference between the runs, and can by itself fail a check.", "As cut, the slab seems to have an electric field inside, from a polar cut or from charge that passes between its sides, and it wasn't relaxed. Another termination of this face needn't have one. Such a field tilts a slab's levels, and makes its energy depend on its thickness. So its figures are unreliable, and none is given as a value."], "on_the_method": {"known_error": "None applies, since it gives no value."}}, "run_times": {"this_property": ["The learned potential PET-OMat, first guess at the structure, which DFT may not use (5 atoms): 11 s on 4 vCPUs (AMD EPYC).", "The learned potential PET-OMat, screening and relaxations of candidate slabs, 5 runs (at most 128 atoms): from 44 s (1 face) to 3.9 min (12 faces) on 16 vCPUs, summing to 7.8 min.", "r²SCAN single point, 17 runs: from 9 s (10 atoms, 1,200 k-points) to 2.0 min (45 atoms, 75 k-points, cell with vacuum) on 16 vCPUs, summing to 13 min.", "r²SCAN single point, 13 runs: from 8 s (10 atoms, 80 k-points) to 2.1 min (40 atoms, 16 k-points, cell with vacuum) on 4 vCPUs (Intel Xeon), summing to 8.3 min.", "r²SCAN relaxation in a fixed cell, 6 runs (cell with vacuum): from 14 s (20 atoms, 15 k-points, 6 steps) to 67 s (60 atoms, 12 k-points, 7 steps) on 16 vCPUs, summing to 3.4 min.", "r²SCAN single point with band energies, 3 runs (cell with vacuum): from 35 s (30 atoms, 40 k-points, bands at 33 k-points) to 3.4 min (80 atoms, 8 k-points, bands at 18 k-points) on 16 vCPUs, summing to 4.9 min.", "r²SCAN single point with band energies, 2 runs (5 atoms, bands at 1 k-point): 10 s (108 k-points) and 12 s (245 k-points) on 4 vCPUs (Intel Xeon).", "HSE06 single point with band energies (5 atoms, 245 k-points, bands at 3 k-points): 10 s on 16 vCPUs (AMD EPYC).", "HSE06 single point, 3 runs (cell with vacuum): from 54 s (20 atoms, 15 k-points) to 5.2 min (60 atoms, 6 k-points) on 16 vCPUs (Intel Xeon), summing to 8.7 min.", "r²SCAN single point (40 atoms, 16 k-points, cell with vacuum): 3.2 min on 4 vCPUs (Intel Xeon).", "r²SCAN single point (40 atoms, 100 k-points, cell with vacuum): 54 s on 16 vCPUs (AMD EPYC).", "Together these used 11 vCPU-hours.", "These runs were for 8 cuts of its faces together."]}}